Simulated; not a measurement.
{"formula": "Al2GeO4F2", "space_group": "Pnma", "property": "electronic permittivity and Born charges", "method": {"name": "HSE06 perturbation theory, with the ions held, on the structure from r²SCAN", "program": "dft", "known_error": "In our tests of HSE06 on 19 crystals without moments, the electronic permittivity was typically 2% from the measured one, and at worst 35% too low."}, "notes": ["Those differ slightly, which adds to the error of any difference between the runs, and can by itself fail a check.", "The indices and the reflectance, at normal incidence, hold well below the gap and above the vibrations, and the polarisability is by Clausius and Mossotti's relation. A single permittivity is a mean over directions, and the single index and the reflectance follow from the mean electronic permittivity. The principal indices are listed lowest first, and the birefringence is their spread.", "Tensors have x along a and y in the plane of a and b, and a Born tensor is that of the atom at its site's listed position, with a row for each direction of the field. An element's sites are numbered in the structure's order.", "The structure's stability wasn't tested in HSE06.", "The remaining notes are on the crystal's structure and ground state.", "The gap in r²SCAN is typically 20 to 30% too narrow, by our tests."], "caution": "Some of these results are doubtful; see the notes after them.", "structure": {"cell": {"a": 8.988, "b": 8.529, "c": 4.758}, "sites": [["Al", "8d", 0.131, 0.082, 0.093], ["Ge", "4c", 0.4399, 0.25, 0.9003], ["O", "4c", 0.0345, 0.25, 0.2786], ["O", "4c", 0.2462, 0.25, 0.9563], ["O", "8d", 0.0088, 0.5838, 0.2063], ["F", "8d", 0.249, 0.5534, 0.8959]], "relaxed_in": "r²SCAN", "starting_structure": "a measured one from the Crystallography Open Database"}, "values": {"electronic_permittivity": 2.7, "refractive_index": 1.64, "principal_refractive_indices": [1.642, 1.643, 1.643], "birefringence": 0.001, "reflectance_below_the_gap": 0.059, "electronic_polarisability_Å3_per_formula_unit": 7.87, "electronic_permittivity_tensor": [[2.7, 0, 0], [0, 2.7, 0], [0, 0, 2.7]], "born_charges_e": [{"site": "Al", "mean": 3.09, "tensor": [[3.09, 0.14, -0.02], [0.05, 3.16, -0.23], [-0.09, 0.17, 3.02]]}, {"site": "Ge", "mean": 3.34, "tensor": [[3.38, 0, 0.02], [0, 3.27, 0], [-0.11, 0, 3.38]]}, {"site": "O1", "mean": -1.84, "tensor": [[-1.6, 0, 0.65], [0, -1.77, 0], [0.67, 0, -2.15]]}, {"site": "O2", "mean": -1.8, "tensor": [[-2.47, 0, 0.4], [0, -1.63, 0], [0.41, 0, -1.29]]}, {"site": "O3", "mean": -1.81, "tensor": [[-1.55, 0.08, -0.3], [0.08, -2.07, -0.52], [-0.31, -0.42, -1.82]]}, {"site": "F", "mean": -1.13, "tensor": [[-1.19, -0.15, 0.35], [-0.17, -1.03, 0.2], [0.33, 0.19, -1.17]]}]}, "ground_state": {"method": "r²SCAN", "program": "dft", "energy_above_hull_meV_per_atom": 0, "magnetic_order": "none"}, "notes_on_the_results": {"notes": ["The field's k-mesh was a little too coarse. So HSE06's response is corrected by two thirds of the change that r²SCAN shows from that mesh to a converged one, since HSE06's electronic permittivity changed by about that share in our tests. Uncorrected, the mean electronic permittivity is 2.70."]}, "run_times": {"this_property": ["HSE06 single point (36 atoms, 12 k-points): 18 s on 16 vCPUs (AMD EPYC).", "HSE06 DFPT permittivity and Born charges with their ground state (36 atoms, 12 k-points): 16 min on 16 vCPUs (AMD EPYC).", "r²SCAN DFPT permittivity and Born charges with their ground state (36 atoms, 12 k-points): 59 s on 16 vCPUs (AMD EPYC).", "r²SCAN DFPT permittivity and Born charges with their ground state (36 atoms, 24 k-points, further k-points of its own for the field's response): 22 s on 16 vCPUs (AMD EPYC).", "Together these used 4.8 vCPU-hours."]}}